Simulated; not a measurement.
{"formula": "C15H9NO2", "space_group": "P-1", "property": "effective masses", "method": {"name": "r²SCAN+rVV10 without spin–orbit coupling or phonons, as the bare bands' conductivity masses, averaged over each edge's carriers at 300 K", "program": "The DFT code and BoltzTraP2 26.3.1"}, "notes": ["A carrier's mass is the harmonic mean over directions.", "The distance to the next band is the least at one k-point, among the states within 0.1 eV of the edge.", "A density-of-states mass gives the effective density of states at 300 K, and can lie under the conductivity mass where a band isn't parabolic.", "Values are capped at 50 mₑ. A heavier mass is only rough, and the interpolation's noise can make it far too light.", "Coordinates of k are in the reciprocal axes of the conventional cell."], "caution": "Some of these results are doubtful; see the notes after them.", "structure": {"cell": {"a": 3.652, "b": 11.955, "c": 12.95, "alpha": 115.26, "beta": 92.2, "gamma": 94.83}, "sites": [["C", "2i", 0.0126, 0.4397, 0.1286], ["C", "2i", 0.0183, 0.3355, 0.2529], ["C", "2i", 0.0799, 0.3373, 0.1483], ["C", "2i", 0.1134, 0.563, 0.6613], ["C", "2i", 0.1214, 0.4573, 0.7861], ["C", "2i", 0.1804, 0.4596, 0.6796], ["C", "2i", 0.3147, 0.2607, 0.7383], ["C", "2i", 0.3243, 0.3536, 0.5904], ["C", "2i", 0.3272, 0.0343, 0.6812], ["C", "2i", 0.3785, 0.1571, 0.7662], ["C", "2i", 0.3913, 0.9369, 0.7083], ["C", "2i", 0.4336, 0.9164, 0.0953], ["C", "2i", 0.4413, 0.2552, 0.6276], ["C", "2i", 0.4873, 0.0383, 0.1802], ["C", "2i", 0.5027, 0.819, 0.1217], ["H", "2i", 0.0643, 0.4409, 0.0471], ["H", "2i", 0.0719, 0.2561, 0.2686], ["H", "2i", 0.1716, 0.564, 0.5804], ["H", "2i", 0.1829, 0.2586, 0.0807], ["H", "2i", 0.2324, 0.0147, 0.5944], ["H", "2i", 0.3319, 0.8979, 0.0091], ["H", "2i", 0.3537, 0.8424, 0.6414], ["H", "2i", 0.4553, 0.7233, 0.0577], ["H", "2i", 0.431, 0.1142, 0.1592], ["O", "2i", 0.3432, 0.8157, 0.4265], ["O", "2i", 0.3635, 0.3405, 0.4931], ["N", "2i", 0.1831, 0.3584, 0.8119]], "relaxed_in": "r²SCAN+rVV10", "starting_structure": "a measured one from the Crystallography Open Database"}, "values": {"electron_mass_mₑ": 7.0, "electron_masses_by_direction_mₑ": {"along a": 2.5, "at 6° from b": 32, "normal to the ab plane": "over 50"}, "electron_density_of_states_mass_mₑ": 5.7, "effective_density_of_conduction_states_at_300_K_per_cm3": 3.4e+20, "conduction_bottom_at": "Γ", "distance_to_the_next_conduction_band_eV": 0.04, "hole_mass_mₑ": 6.5, "hole_masses_by_direction_mₑ": {"at 29° from a": 3.2, "at 20° from [110]": 7.8, "at 10° from the normal to the ab plane": 45}, "hole_density_of_states_mass_mₑ": 6.3, "effective_density_of_valence_states_at_300_K_per_cm3": 4e+20, "valence_top_at": "zone-boundary point k = (0, 0, 0.5)", "distance_to_the_next_valence_band_eV": 0.01}, "ground_state": {"method": "r²SCAN+rVV10", "program": "dft", "energy_above_hull_meV_per_atom": 269, "magnetic_order": "none"}, "notes_on_the_results": {"notes": ["Electrons, whose edge lies at Γ: 2.55 mₑ along a, 31.6 at 6° from b and 140 normal to the ab plane, with a harmonic mean of 6.96. Their density-of-states mass, with all bands and valleys, is 5.70 mₑ. At the edge's own wavevector, the next band lies 0.07 eV higher. Among the states within 0.1 eV of the edge, that vertical distance falls to about 0.04 eV.", "HSE06 puts the valence top at Γ, so the holes' masses may differ from these.", "The gap of these bands, 0.97 eV, is well under HSE06's with spin–orbit coupling, 1.63, so their edges may be other states than the real ones, or have other shapes.", "The remaining notes are on the crystal's structure and ground state.", "Its volume ends 8% smaller than in the measured structure from which it began. The calculation leaves out thermal and zero-point expansion.", "In our tests on crystals of molecules, so narrow a gap in r²SCAN+rVV10 was typically 25 to 40% narrower than HSE06's, which may itself be too narrow."], "on_the_method": {"known_error": "We have no test on crystals of molecules or on bands as narrow as its electrons' and holes', whose masses depend strongly on the functional, and whose real carriers often hop as small polarons."}}, "run_times": {"this_property": ["r²SCAN+rVV10 single point with band energies, 6 runs (54 atoms, 60 k-points): from 17 s (bands at 1 k-point) to 44 s (bands at 320 k-points) on 16 vCPUs, summing to 3.0 min.", "BoltzTraP2, band interpolation and Boltzmann transport (54 atoms, 8 bands, 438 irreducible k-points): 5 s on 4 vCPUs (Intel Xeon).", "Together these used 49 vCPU-minutes."]}}